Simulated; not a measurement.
{"formula": "Sr2Fe2Ge2C", "space_group": "C2/m", "property": "magnetocrystalline anisotropy and orbital moments", "method": {"name": "r²SCAN with spin–orbit coupling, in the projected form, by second variation, summed by tetrahedra", "program": "dft", "known_error": "On 20 ferromagnetic metals in our tests, given their measured structures and orders, it had the measured easy direction for 16 and the anisotropy constant within a factor of two for 10, but another order can reverse its sign. r²SCAN has no unique form for spins that can tilt. On 60 random magnets with small cells, in the DFT code but with smearing, older PAW data and coarser k-meshes, the spin–orbit part in its multicollinear form, which we trust less, differed from the projected form's by a median of 21%, and had the other sign for 6. In the projected form, second variation came within 10% of self-consistent runs for 56 of the 58 of those that had both."}, "notes": ["The anisotropy is for 0 K, and includes the dipolar energy. We haven't tested the orbital moments against measurements.", "The remaining notes are on the crystal's structure and ground state.", "r²SCAN puts the magnetic metals Cr, Fe and Co too low in energy beside many of their compounds, so one that has been made can seem unstable, most of all where that element is among its competing phases.", "r²SCAN can give a metal moments that are too large, or that the real one lacks, and can choose the wrong order."], "values": {"anisotropy_constant_MJ_per_m3": 0.18, "anisotropy_energy_meV_per_magnetic_atom": 0.079, "easy_axis": "[1 0 0.96]", "hard_axis": "[−0.01 0 1]", "direction_is_clear_of_the_k_point_error": true, "orbital_moments_μB": {"spins along [1 0 0.96]": {"Fe": 0.054, "Ge": 0.0}, "spins along b": {"Fe": 0.034, "Ge": 0.004}}}, "structure": {"cell": {"a": 11.362, "b": 4.176, "c": 7.376, "beta": 127.9}, "sites": [["Sr", "4i", 0.4419, 0, 0.6988], ["Fe", "4i", 0.1844, 0, 0.0801], ["Ge", "4i", 0.188, 0, 0.7553], ["C", "2a", 0, 0, 0]], "relaxed_in": "r²SCAN", "starting_structure": "a calculated one from the Alexandria database"}, "ground_state": {"method": "r²SCAN", "program": "dft", "energy_above_hull_meV_per_atom": 149, "magnetic_order": "antiferromagnetic"}, "notes_on_the_results": {"notes": ["In the calculated order, spins are opposed in all of the Fe–Fe pairs at 3.18 Å and in all at 3.59 Å. The real crystal's pattern can be another.", "Spin–orbit coupling is added to the collinear state by second variation. In r²SCAN the spin moments within atomic spheres are Fe ±1.94, Ge ±0.04 μB.", "The easiest direction is [1 0 0.96]. Spins along b cost 0.079 meV per magnetic atom more, and along [−0.01 0 1], the hardest, 0.188. The barrier between the first two is K = 0.183 MJ/m³, to within about 0.030 from the k-points and how they are summed.", "In meV per magnetic atom, the energy along b less that along [1 0 0.96] is made of +0.079 from spin–orbit coupling in second variation with smearing, +0.004 from removing the smearing and −0.004 from the dipolar fields between the atoms (without a sample's shape). Half the change in each element's spin–orbit energy is Sr −0.004, Fe +0.048, Ge +0.039, C −0.002. That splits what two elements cause together equally between them, and would add up to the first part if second order were exact.", "Orbital moments are means over a site's atoms, projected on orthogonalised (Löwdin) atomic orbitals, in second variation, and positive where parallel to the atom's spin.", "The dipolar part is summed over the spin density of the run without spin–orbit coupling. It leaves out each atom's field on itself, taking an atom to be all the points that lie nearest to it. With touching spheres as the atoms, it would be −0.009 meV per magnetic atom, in place of −0.004.", "In its projected form, r²SCAN sees the spin density only along the direction that is being tested, so a tilt of the spins away from that direction has no exchange field.", "The finest k-mesh has 8,100 points. The directions' energies are summed on it by tetrahedra, which have no smearing but converge more slowly with the k-mesh. The density, the spin and orbital moments and the elements' shares have a Gaussian smearing of 0.1 eV. The PAW data and the cutoff, of 561 eV, are the defaults of the DFT code."]}, "run_times": {"this_property": ["r²SCAN single point (7 atoms, 300 k-points, spin-polarised): 53 s on 4 vCPUs (Intel Xeon).", "NumPy and SciPy, dipolar sum over the spin density: 4 s on 4 vCPUs (Intel Xeon).", "r²SCAN single point with force-theorem magnetic anisotropy, continued from the converged state, 2 runs (7 atoms, 300 k-points, spin-polarised): 9.2 min (2,400-point k-mesh for the non-self-consistent bands) and 20 min (8,100-point k-mesh for the non-self-consistent bands) on 4 vCPUs (Intel Xeon).", "Together these used 2.0 vCPU-hours."]}}